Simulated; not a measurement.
{"formula": "Ga6SnTe10", "space_group": "C2", "property": "spin–orbit splittings at the band edges", "method": {"name": "r²SCAN with spin–orbit coupling", "program": "dft", "known_error": "In our tests on 11 semiconductors with no atom heavier than tellurium, r²SCAN's split-off energies were typically 5% under the measured ones (in Carrier and Wei, arXiv:cond-mat/0403409), while its gaps are usually too narrow, and its spin splittings have had only one test against measurement (Sakano et al., arXiv:1205.3005)."}, "notes": ["The bands, and so the gap, were made self-consistent with spin–orbit coupling, with no atom moved.", "Coordinates of k are in the reciprocal axes of the conventional cell.", "The remaining notes are on the crystal's structure and ground state.", "Without spin–orbit coupling, a narrow gap in r²SCAN+rVV10 of a compound of Sb, Te, Hg or Tl can be too wide as well as too narrow.", "With spin–orbit coupling a gap in r²SCAN+rVV10 is usually too narrow, so it needn't be nearer the real one than the gap without."], "caution": "The crystal's structure or ground state is in some doubt; see the notes after the results.", "structure": {"cell": {"a": 14.522, "b": 14.501, "c": 10.249, "beta": 89.99}, "sites": [["Ga", "4c", 0.0413, 0, 0.3364], ["Ga", "4c", 0.0446, 0.5177, 0.8294], ["Ga", "4c", 0.1414, 0.1982, 0.5748], ["Ga", "4c", 0.2091, 0.5834, 0.1195], ["Ga", "4c", 0.2198, 0.8664, 0.1631], ["Ga", "4c", 0.2467, 0.6287, 0.7458], ["Sn", "4c", 0.1371, 0.3456, 0.2473], ["Te", "2a", 0, 0.3917, 0], ["Te", "2b", 0, 0.3002, 0.5], ["Te", "4c", 0.0597, 0.8321, 0.2608], ["Te", "4c", 0.087, 0.1237, 0.1643], ["Te", "4c", 0.098, 0.5535, 0.3188], ["Te", "4c", 0.1209, 0.6687, 0.9289], ["Te", "4c", 0.1288, 0.018, 0.5684], ["Te", "4c", 0.1698, 0.2184, 0.8311], ["Te", "4c", 0.1796, 0.466, 0.6713], ["Te", "4c", 0.2011, 0.9286, 0.9208], ["Te", "4c", 0.2174, 0.7541, 0.5663]], "relaxed_in": "r²SCAN+rVV10", "starting_structure": "a calculated one from the Materials Project"}, "values": {"r²SCAN_gap_without_the_coupling_eV": 0.92, "r²SCAN_gap_with_the_coupling_eV": 0.79, "valence_top_at": "near k = (0, 0.42, 0)", "conduction_bottom_at": "near k = (0.04, 0.54, 0.27)", "valence_spin_splitting_meV": 77, "conduction_spin_splitting_meV": 88}, "ground_state": {"method": "r²SCAN+rVV10", "program": "dft", "energy_above_hull_meV_per_atom": 0, "magnetic_order": "none"}, "notes_on_the_results": {"notes": ["Without the coupling, neither edge is a threefold level that lies clear of the other bands, so no split-off energy is given.", "Spins at the valence edge: the band's two branches lie 77 meV apart. The edge lies 0.181 Å⁻¹ from Γ, where time reversal makes them meet, and 123 meV higher than the band there. That is more than the splitting, so the edge has been moved by something else, and no linear coefficient describes it. Close to Γ the band's branches part by 2αk, with α of 0.76 eV Å along [0 1 0], 0.25 along [1 0 −2], and next to nothing at right angles to both, which doesn't count as the edge's.", "Spins at the conduction edge: the band's two branches lie 88 meV apart. The edge is a valley away from the k-points at which time reversal makes them meet, so it has no linear coefficient. Of such points the band comes nearest to the edge at the zone-boundary point k = (0.5, 0.5, 0), 195 meV higher, near which its branches part by 2αk, with α of 0.57 eV Å roughly along [3 1 −1], 0.19 roughly along [1 0 3], and next to nothing at right angles to both.", "The remaining notes are on the crystal's structure and ground state.", "The ground state's band edges weren't searched for again with spin–orbit coupling, so its gap with that may be too wide."]}, "run_times": {"this_property": ["r²SCAN single point (34 atoms, 12 k-points): 75 s on 4 vCPUs (Intel Xeon).", "r²SCAN single point (34 atoms, 36 k-points): 39 s on 16 vCPUs (Intel Xeon).", "r²SCAN single point with band energies, 5 runs (34 atoms, 12 k-points): from 50 s (bands at 15 k-points) to 2.1 min (bands at 25 k-points) on 16 vCPUs (Intel Xeon), summing to 7.1 min.", "r²SCAN+SOC single point with band energies (34 atoms, 12 k-points, with a search for the band edges over many further k-points): 17 min on 16 vCPUs (Intel Xeon).", "Together these used 6.6 vCPU-hours."]}}